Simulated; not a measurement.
{"formula": "CaSiN2", "space_group": "I-42d", "property": "Pockels effect", "method": {"name": "r²SCAN perturbation theory for χ⁽²⁾, the Raman tensors, the Born charges and the vibrations at Γ, in a clamped cell at 0 K and at low optical frequency", "program": "The DFT code, with our own scripts for combining those by Veithen, Gonze and Ghosez's formula", "known_error": "In our tests on ten bulk crystals with gaps over 1.5 eV in r²SCAN, a main entry was typically 16% from the measured one and 0.6 to 1.3 times it, but three or four times off against films of AlN and GaN, and other entries were rougher."}, "notes": ["r is in Voigt's notation, with x, y and z along a, b and c. Symmetry gives the entries that aren't listed, and all change sign in the inverted crystal.", "Each largest value is over all polarisations of the light and directions of the field. The field's sense, which isn't given, is the one that makes r positive, and its parts' signs follow that.", "A field E changes the refractive index n by −n³rE/2.", "A direction in square brackets is a lattice vector's.", "The remaining notes are on the crystal's structure and ground state.", "The gap in r²SCAN is typically 20 to 30% too narrow, by our tests."], "values": {"largest_r_pm_per_V": 3.13, "largest_n3r_pm_per_V": 31.8, "largest_n3r_over_the_permittivity_along_the_field_pm_per_V": 1.81, "of_the_largest_r": {"light_polarised": "along [110]", "field": "along c", "electrons_part_pm_per_V": 0.98, "ions_part_pm_per_V": 2.15, "clamped_permittivity_along_the_field": 20.8, "vibrations_that_give_most": [{"frequency_cm-1": 156, "part_pm_per_V": 1.9, "kinetic_energy": "58% on Ca, 28% on N and 15% on Si"}, {"frequency_cm-1": 514, "part_pm_per_V": 0.53, "kinetic_energy": "60% on N and 39% on Si"}, {"frequency_cm-1": 849, "part_pm_per_V": -0.28, "kinetic_energy": "83% on N and 17% on Si"}]}, "of_the_largest_n3r_over_the_permittivity": {"light_polarised": "at θ = 58° from z and φ = 45° from x", "field": "at θ = 64° from z and φ = 45° from x", "refractive_index": 2.157, "r_pm_per_V": 2.35, "electrons_part_pm_per_V": 1.13, "ions_part_pm_per_V": 1.23, "clamped_permittivity_along_the_field": 13.0, "vibrations_that_give_most": [{"frequency_cm-1": 156, "part_pm_per_V": 0.61, "kinetic_energy": "58% on Ca, 28% on N and 15% on Si"}, {"frequency_cm-1": 250, "part_pm_per_V": 0.45, "kinetic_energy": "53% on N and 40% on Ca"}]}, "r_pm_per_V": {"r63": -3.13, "r41": -1.69}, "electrons_parts_pm_per_V": {"r63": -0.98, "r41": -1.01}, "ions_parts_pm_per_V": {"r63": -2.15, "r41": -0.67}, "refractive_indices_for_light_polarised": {"across c": 2.165, "along c": 2.134}}, "structure": {"cell": {"a": 5.23, "c": 7.008}, "sites": [["Ca", "4a", 0, 0, 0], ["Si", "4b", 0, 0, 0.5], ["N", "8d", 0.3534, 0.25, 0.125]], "relaxed_in": "r²SCAN", "starting_structure": "a calculated one from the Open Quantum Materials Database"}, "ground_state": {"method": "r²SCAN", "program": "dft", "energy_above_hull_meV_per_atom": 17, "magnetic_order": "none"}, "notes_on_the_results": {"notes": ["The electrons' response keeps r²SCAN's own gap, which is about 4.6 eV on its k-mesh, though a mesh can miss the band edges. The cell is clamped, as above its acoustic resonances, so the part that a piezoelectric strain adds is left out.", "The product n³r is largest for about the same light and field as r.", "The remaining notes are on the crystal's structure and ground state.", "The crystal lies 17 meV per atom above another structure of this formula, one from our own calculations in space group P2_12_12_1."]}, "run_times": {"this_property": ["r²SCAN DFPT Raman tensors and χ⁽²⁾ with their ground state (8 atoms, 3×3×3 k-mesh, 4×4×4 k-mesh for the density and further k-points of its own for the field's response): 13 s on 16 vCPUs (AMD EPYC).", "r²SCAN DFPT Γ-point phonons, permittivity and Born charges with their ground state (8 atoms, 5×5×5 k-mesh, further k-points of its own for the field's response): 36 s on 4 vCPUs (Intel Xeon).", "Together these used 5.9 vCPU-minutes."]}}